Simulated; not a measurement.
{"formula": "Ca10(PO4)6S", "space_group": "P-3", "property": "lattice thermal conductivity", "of": {"temperature_K": 300}, "method": {"name": "the phonons' Boltzmann equation with three-phonon, four-phonon and isotope scattering, and wave-like tunnelling between branches, on forces from r²SCAN", "program": "The DFT code, phono3py 4.13 and FourPhonon 1.3, with our own scripts for the force constants", "known_error": "In our test of r²SCAN near 300 K on 7 crystals with such strongly damped phonons, it was typically a factor of 1.4 from the measured value, and mostly too low."}, "notes": ["The crystal is taken as perfectly ordered, and any mixing of its elements on one kind of site, as in a solid solution, would usually lower the conductivity, and greatly if their masses differ widely.", "The conductivity is a mean over directions, for the perfect lattice as it is at 0 K, whether or not that survives to this temperature.", "The force constants were fitted to the forces in 48 randomly displaced supercells, with Born charges found by perturbation theory with r²SCAN.", "The strongest bonds set the cubic forces' share, which says little of a loosely held atom.", "The carriers' medians are weighted by the heat that each mode carries, and that of the free path needn't be the product of the other two. These medians follow whichever modes still carry the heat, so more scattering can raise them.", "Branches are counted from the lowest at each wavevector.", "The phonons' mesh has 125 wavevectors, and a listed mode's share of the heat is that of all its equivalent wavevectors together. The modes nearest Γ also stand for the longer waves that the mesh misses, so their shares, and those of the lowest frequencies, depend on the mesh. The four-phonon rates are sampled at random, so the lifetime and share of a mode that is scattered mostly that way can be far off.", "Tunnelling between branches is in the conductivity, and is left out of the shares of the heat and of the medians.", "An element's sites are numbered in the order in which the structure lists them.", "Wavevectors q are in the reciprocal axes of the conventional cell.", "The remaining notes are on the crystal's structure and ground state.", "The gap in r²SCAN is typically 20 to 30% too narrow, by our tests."], "caution": "Some of these results are doubtful; see the notes after them.", "structure": {"cell": {"a": 9.455, "c": 6.817}, "sites": [["Ca", "2d", "1/3", "2/3", 0.0137], ["Ca", "2d", "1/3", "2/3", 0.521], ["Ca", "6g", -0.0105, 0.2467, 0.2453], ["P", "6g", 0.0285, 0.6294, 0.2528], ["O", "6g", 0.069, 0.7632, 0.4076], ["O", "6g", 0.1006, 0.7138, 0.0557], ["O", "6g", 0.1153, 0.5314, 0.301], ["O", "6g", 0.1579, 0.4832, 0.7564], ["S", "1a", 0, 0, 0]], "relaxed_in": "r²SCAN", "starting_structure": "a calculated one from the Materials Project"}, "values": {"conductivity_W_per_m_K": 1.3, "conductivity_by_axis_W_per_m_K": {"a": 1.2, "b": 1.2, "c": 1.6}, "isotopically_pure_conductivity_W_per_m_K": 1.3, "conductivity_in_100_nm_grains_W_per_m_K": 1.3, "conductivity_by_axis_within_one_100_nm_grain_W_per_m_K": {"a": 1.1, "b": 1.1, "c": 1.6}, "frequency_below_which_heat_is_carried_in_100_nm_grains_cm-1": {"50%": 90, "90%": 244}, "percent_of_heat_by_the_lowest_three_branches_in_100_nm_grains": 40, "lattice_thermal_diffusivity_mm2_per_s": 0.6, "isochoric_heat_capacity_MJ_per_m3_K": 2.25, "heat_carriers": {"median_free_path_nm": 4.7, "median_speed_km_per_s": 2.7, "median_lifetime_ps": 1.4, "percent_of_heat_capacity_that_carries_half_the_heat": 0.72}, "frequency_below_which_heat_is_carried_cm-1": {"50%": 77, "90%": 237}, "percent_of_heat_by_frequency_cm-1": {"0 to 50": 33, "50 to 100": 32, "100 to 150": 13, "150 to 200": 7, "200 to 250": 6, "250 to 300": 3, "300 to 350": 3, "over 350": 2}, "percent_of_heat_by_branch": {"1": 12, "2": 30, "3": 3, "4": 3, "5": 7, "6": 2, "7 to 123": 45}, "modes_that_carry_the_most_heat": [{"branch": 2, "at": "q = (1/5, 0, 0)", "equivalent_wavevectors": 6, "frequency_cm-1": 32, "speed_km_per_s": 3.6, "lifetime_ps": 11, "percent_of_heat": 12.0}, {"branch": 7, "at": "q = (1/5, 0, 1/5)", "equivalent_wavevectors": 6, "frequency_cm-1": 91, "speed_km_per_s": 5.3, "lifetime_ps": 2.0, "percent_of_heat": 5.1}, {"branch": 2, "at": "q = (0, 1/5, 1/5)", "equivalent_wavevectors": 6, "frequency_cm-1": 47, "speed_km_per_s": 3.5, "lifetime_ps": 4.7, "percent_of_heat": 5.1}, {"branch": 5, "at": "q = (0, 0, 1/5)", "equivalent_wavevectors": 2, "frequency_cm-1": 71, "speed_km_per_s": 6.7, "lifetime_ps": 2.2, "percent_of_heat": 3.9}, {"branch": 7, "at": "q = (0, 1/5, 1/5)", "equivalent_wavevectors": 6, "frequency_cm-1": 90, "speed_km_per_s": 5.5, "lifetime_ps": 1.4, "percent_of_heat": 3.7}, {"branch": 1, "at": "q = (0, 0, 1/5)", "equivalent_wavevectors": 2, "frequency_cm-1": 38, "speed_km_per_s": 3.8, "lifetime_ps": 6.4, "percent_of_heat": 3.7}, {"branch": 2, "at": "q = (0, 0, 1/5)", "equivalent_wavevectors": 2, "frequency_cm-1": 38, "speed_km_per_s": 3.8, "lifetime_ps": 6.4, "percent_of_heat": 3.7}, {"branch": 1, "at": "q = (1/5, 0, 0)", "equivalent_wavevectors": 6, "frequency_cm-1": 30, "speed_km_per_s": 3.4, "lifetime_ps": 3.6, "percent_of_heat": 3.7}], "heat_capacity_weighted_anharmonic_linewidth_percent_of_frequency": 4.5, "cubic_forces_at_classical_thermal_displacements_percent_of_harmonic": 13, "four_phonon_percent_of_heat_carrying_phonons_scattering": 25, "tunnelling_percent_of_conductivity": 49}, "ground_state": {"method": "r²SCAN", "program": "dft", "energy_above_hull_meV_per_atom": 0, "magnetic_order": "none"}, "notes_on_the_results": {"notes": ["The conductivity would be 24% higher without four-phonon scattering, and unchanged in the relaxation-time approximation.", "Our own correction for the longest sound waves, which phono3py's mesh samples poorly, gives 9% of the conductivity.", "The grains' walls are taken to scatter every phonon. The conductivity in grains includes 0.65 W/(m K) of tunnelling, which was calculated again with the walls' scattering added to the modes' widths. The values by axis within one grain include tunnelling.", "Tunnelling isn't calculated again for the mean values without four-phonon scattering and with one isotope of each element, but is held at 0.65 W/(m K).", "By the fitted force constants, the lowest optical mode at Γ is 64 cm⁻¹, with 58% of its kinetic energy on O (31% on O1 and 11% on O3) and 31% on Ca (21% on Ca3); and the lowest mode of the waves that double the cell, at M, is 46 cm⁻¹, with 47% of its kinetic energy on O (23% on O1) and 45% on Ca (31% on Ca3 and 12% on Ca2). A mode can be low because its atoms are heavy, so these shares needn't show which atom is held most loosely.", "At 300 K its phonons are strongly damped. Heat then also shifts their frequencies, which is left out, and can change the value by a third or more.", "A separate calculation of its harmonic spectrum, by frozen waves, found no imaginary mode at its own wavevectors."]}, "run_times": {"this_property": ["Drawing of randomly displaced supercells: 5 s on 4 vCPUs (AMD EPYC).", "r²SCAN single point, 52 runs: from 9 s (123 atoms, 2 k-points) to 61 s (205 atoms, 2 k-points) on 16 vCPUs, summing to 19 min.", "r²SCAN DFPT permittivity and Born charges with their ground state (41 atoms, 24 k-points, further k-points of its own for the field's response): 37 s on 16 vCPUs (Intel Xeon).", "phono3py and FourPhonon, phonon Boltzmann transport with three-phonon scattering and randomly sampled four-phonon processes, after a fit of force constants to given forces (41 atoms, 125 three-phonon q-points): 9.5 min on 16 vCPUs (AMD EPYC).", "Together these used 7.7 vCPU-hours."]}}